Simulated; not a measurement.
{"formula": "Zr5CuBi3", "space_group": "P6_3/mcm", "property": "electron–phonon coupling and superconductivity", "method": {"name": "Harmonic phonons and their coupling to the electrons by linear response in r²SCAN, without spin–orbit coupling, and then the isotropic Eliashberg equations, with an assumed μ* of 0.13, the conventional value (arXiv:cond-mat/9604124), which we take at the phonons' root mean square energy", "program": "dft", "known_error": "In our tests on 39 superconductors it gave 0.3 to 5.5 times the measured transition temperature, and typically 1.3 times, on 20 its λ was typically 1.5 times the value inferred from experiment, and a few metals that hardly superconduct, or don't, got transitions of up to 12 K."}, "notes": ["The mesh of phonons stands for a supercell 12 Å wide. The electrons' smearing of 0.4 eV, with which the phonons were calculated, can hide a weak charge-density wave. For the sums over the Fermi surface, the phonons and their coupling were interpolated onto a much denser mesh.", "Spin–orbit coupling is left out, which may matter with Bi.", "A transition temperature of zero means that none was found down to 0.1 K."], "caution": "Some of these results are doubtful; see the notes after them.", "values": {"electron_phonon_coupling_lambda": 0.32, "lambda_by_the_element_that_moves": {"Zr": 0.16, "Cu": 0.03, "Bi": 0.13}, "three_lowest_branches_share_of_lambda_percent": 14, "most_strongly_coupled_share_of_the_zone_that_gives_half_of_lambda_percent": 45, "superconducting_temperature_K": 0.0, "superconducting_temperature_at_other_mu_star_K": {"0.10": 0.13, "0.16": 0}, "superconducting_temperature_anisotropic_K": 0.0, "sommerfeld_coefficient_with_phonon_enhancement_mJ_per_K2_per_mol_of_formula_units": 13, "states_of_both_spins_at_fermi_level_per_eV_per_atom": 0.46, "plasma_energy_eV": 2.8, "root_mean_square_fermi_speed_1e6_m_per_s": 0.38, "coupling_weighted_logarithmic_mean_phonon_energy_meV": 13, "coupling_weighted_root_mean_square_phonon_energy_meV": 16, "lambda_times_mean_square_phonon_energy_meV2": 80, "phonon_energy_below_which_half_of_lambda_lies_meV": 14, "highest_phonon_energy_meV": 30}, "structure": {"cell": {"a": 8.778, "c": 5.907}, "sites": [["Zr", "4d", "1/3", "2/3", 0], ["Zr", "6g", 0.2582, 0, 0.25], ["Cu", "2b", 0, 0, 0], ["Bi", "6g", 0.6137, 0, 0.25]], "relaxed_in": "r²SCAN", "starting_structure": "a measured one from the Crystallography Open Database"}, "ground_state": {"method": "r²SCAN", "program": "dft", "energy_above_hull_meV_per_atom": 0, "magnetic_order": "none"}, "notes_on_the_results": {"notes": ["The density of states is averaged over much less than 0.1 eV, and a mean over that range differs from it.", "With an eighth of the points on the mesh for the Fermi surface, λ comes out 2% lower. The full mesh's density of states is within 3% of the converged one. The phonons' own mesh wasn't refined."]}, "run_times": {"this_property": ["r²SCAN single point (18 atoms, 36 k-points): 10 s on 4 vCPUs (AMD EPYC).", "r²SCAN single point (18 atoms, 324 k-points): 13 s on 16 vCPUs (Intel Xeon).", "r²SCAN relaxation (18 atoms, 175 k-points, 2 steps): 12 s on 16 vCPUs (Intel Xeon).", "r²SCAN DFPT electron–phonon coupling with its ground state, Boltzmann resistivity and Eliashberg equations (18 atoms, 6×6×6 k-mesh, 2×2×2 q-mesh, 14×14×14 fine k- and q-mesh): 18 min on 60 vCPUs (AMD EPYC).", "Together these used 18 vCPU-hours."]}}